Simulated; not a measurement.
{"formula": "BaAg2ZnF8", "space_group": "P-1", "property": "refractive index and optical absorption", "method": {"name": "r²SCAN by independent particles, moved to HSE06's gap, without excitons, local fields, phonons or spin–orbit coupling", "program": "dft", "known_error": "We have no test on magnets, and in our tests on 54 other crystals with direct gaps over 1.2 eV, it missed the refractive index measured below the gap by 3% on average."}, "notes": ["The onsets share the error of HSE06's gap. We have no test on such magnets, and in our tests on 44 magnetic insulators of 3d metals HSE06 missed the measured gap by 0.7 eV on average.", "The remaining notes are on the crystal's structure and ground state.", "r²SCAN can choose the wrong magnetic order, or give one to a crystal that really has none."], "caution": "Some of these results are doubtful; see the notes after them.", "values": {"refractive_index_at_long_wavelengths": 1.7, "electronic_permittivity": 2.88, "refractive_index_at_589_nm": 1.78, "refractive_index_at_589_nm_by_polarisation": {"at 48° from c": 1.56, "at 49° from c": 1.84, "at 39° from a": 1.91}, "birefringence_at_long_wavelengths": 0.244, "birefringence_at_589_nm": 0.351, "abbe_number": 7.4, "onset_of_direct_absorption_at_1_per_μm_eV": 2.87, "onset_above_band_gap_eV": 0.03, "onset_of_direct_absorption_at_10_per_μm_eV": 3.06, "direct_absorption_at_589_nm_per_μm": 0, "efficiency_of_an_ideal_solar_cell_0.5_μm_thick_by_direct_absorption_percent": 5.9}, "structure": {"cell": {"a": 4.574, "b": 5.212, "c": 7.721, "alpha": 84.26, "beta": 91.31, "gamma": 87.13}, "sites": [["Ag", "2i", 0.4709, 0.4885, 0.2841], ["Ba", "1a", 0, 0, 0], ["Zn", "1b", 0, 0, 0.5], ["F", "2i", 0.1296, 0.7657, 0.3152], ["F", "2i", 0.1587, 0.7692, 0.7221], ["F", "2i", 0.3369, 0.2309, 0.4859], ["F", "2i", 0.4532, 0.2685, 0.9402]], "relaxed_in": "r²SCAN", "starting_structure": "a calculated one from the Alexandria database"}, "ground_state": {"method": "r²SCAN", "program": "dft", "energy_above_hull_meV_per_atom": 62, "magnetic_order": "antiferromagnetic"}, "notes_on_the_results": {"notes": ["Every transition is moved up by 1.76 eV, which makes the least direct gap 2.87 eV, as in HSE06. The band gap in HSE06 is 2.84 eV, and without phonons nothing is absorbed between the two.", "The transition across r²SCAN's least direct gap is weak: its Kane energy 2|p|²/m is 0.05 eV, as a mean over polarisations. No transition at that point up to 3.0 eV higher has a mean Kane energy of 1 eV.", "Some polarisation reaches 1 per μm at 2.87 eV, and at 3.07 eV all of them do, a spread of 0.20 eV. The first polarisation lies at 34° from a and the last at 45° from c, 85° apart.", "Up to 10 eV, the mean ε₂, smoothed, has peaks of 2.6 at 3.1 eV, 0.72 at 3.7 eV, 1.5 at 4.7 eV and 1.8 at 6.1 eV.", "Sunlight (AM1.5G) offers 2.8 mA/cm² above the band gap of 2.84 eV, of which a film 500 nm thick on a mirror, with no reflection at its front, absorbs 2.5. With only the radiative loss of a perfect absorber with that gap, a film's efficiency would be 5.9%. That is as uncertain as the absorption near the edge.", "The shift exceeds the gap that it corrects, so the strength of the absorption near the edge is uncertain. Where that absorption is strong, the index is uncertain too, even at long wavelengths. In a magnet one shift for all transitions is crude, and those within an ion's own shell, which colour many such crystals, are missing.", "The remaining notes are on the crystal's structure and ground state.", "Without a U, the gap in r²SCAN of a compound with moments on an open d shell can be several times too narrow."]}, "run_times": {"this_property": ["HSE06 single point with band energies (24 atoms, 24 k-points, bands at 4 k-points, spin-polarised): 79 s on 16 vCPUs (AMD EPYC).", "r²SCAN single point with independent-particle optics, 2 runs (24 atoms, 112 k-points, spin-polarised): 51 s (1 k-point for the optics, 42 empty bands) and 28 min (87 empty bands) on 16 vCPUs (AMD EPYC).", "Together these used 8.1 vCPU-hours."]}}